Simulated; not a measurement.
{"formula": "AgV3O8", "space_group": "P2_1/m", "property": "surface energy and band edges", "of": {"face": "(1 0 0)", "termination": "O, with O at 0.54 Å and VO at 1.13 Å beneath it as cut"}, "method": {"name": "r²SCAN on a slab, with HSE06 for the band edges that are marked so", "program": "dft", "known_error": "In our tests on ten faces, ionisation energies were on average 0.4 eV off in HSE06 and 0.8 in r²SCAN, and up to 1.1 and 1.7 too low (MgO), and seven faces' affinities 0.3 and 0.4 eV off on average, and up to 0.9 and 1.2; the surface energy is untested."}, "notes": ["The cut breaks 4.6 Ag–O (2.34 Å) and 4.6 V–O (2.01 Å) bonds per nm², for the two new faces together.", "The slab is bare and stoichiometric. A learned potential (PET-OMat) chose its cut and starting positions, from which r²SCAN relaxed it, with its middle held. A reconstruction may have been missed.", "The remaining notes are on the crystal's structure and ground state.", "r²SCAN puts Cu's and Ag's filled d levels too high, so such a compound's gap is typically 0.8 to 1.5 eV too narrow, and can close."], "values": {"surface_energy_J_per_m2": 0.39, "ionisation_energy_eV": 7.1, "electron_affinity_eV": 6.15, "ionisation_energy_hse06_eV": 7.84, "electron_affinity_hse06_eV": 5.76, "gap_at_face_eV": 0.94, "tensile_surface_stress_averaged_over_directions_N_per_m": 2.2, "outer_atoms_move_out_from_slab_middle_A": {"O": -0.08}}, "structure": {"cell": {"a": 7.245, "b": 3.559, "c": 12.131, "beta": 107.24}, "sites": [["Ag", "2e", 0.1879, 0.25, 0.184], ["V", "2e", 0.6839, 0.25, 0.042], ["V", "2e", 0.7395, 0.25, 0.3078], ["V", "2e", 0.8819, 0.25, 0.5766], ["O", "2e", 0.0456, 0.25, 0.4293], ["O", "2e", 0.1772, 0.25, 0.6742], ["O", "2e", 0.3983, 0.25, 0.9592], ["O", "2e", 0.524, 0.25, 0.2218], ["O", "2e", 0.6914, 0.25, 0.4484], ["O", "2e", 0.7823, 0.25, 0.6794], ["O", "2e", 0.8024, 0.25, 0.9473], ["O", "2e", 0.855, 0.25, 0.1752]], "relaxed_in": "r²SCAN", "starting_structure": "a calculated one from the Materials Project", "slab": {"atoms": 72, "thickness_A": 20.8, "surface_cell": {"a": 3.56, "b": 12.13, "gamma": 90.0}}}, "ground_state": {"method": "r²SCAN", "program": "dft", "energy_above_hull_meV_per_atom": 0, "magnetic_order": "none"}, "notes_on_the_results": {"notes": ["Another cut of this face gives 0.52 J/m²."]}, "run_times": {"this_property": ["The learned potential PET-OMat, first guess at the structure, which DFT may not use (24 atoms): 10 s on 4 vCPUs (Intel Xeon).", "The learned potential PET-OMat, screening and relaxations of candidate slabs, 4 runs: from 2.0 min (at most 128 atoms, 1 face) to 12 min (at most 128 atoms, 15 faces) on 16 vCPUs, summing to 24 min.", "r²SCAN relaxation in a fixed cell, 9 runs (cell with vacuum): from 20 s (48 atoms, 14 k-points, 6 steps) to 2.1 min (48 atoms, 28 k-points, 8 steps) on 16 vCPUs, summing to 8.2 min.", "r²SCAN single point, 19 runs: from 8 s (24 atoms, 96 k-points) to 4.6 min (96 atoms, 64 k-points, cell with vacuum) on 16 vCPUs, summing to 19 min.", "r²SCAN single point, 2 runs (24 atoms, cell with vacuum): 39 s (15 k-points) and 79 s (32 k-points) on 4 vCPUs (Intel Xeon).", "r²SCAN single point with band energies, 4 runs (cell with vacuum): from 40 s (48 atoms, 32 k-points, bands at 28 k-points) to 2.5 min (72 atoms, 24 k-points, bands at 23 k-points) on 16 vCPUs, summing to 4.8 min.", "r²SCAN single point with band energies, 2 runs (24 atoms, bands at 1 k-point): 36 s (60 k-points) and 37 s (70 k-points) on 4 vCPUs (Intel Xeon).", "HSE06 single point with band energies (24 atoms, 70 k-points, bands at 6 k-points): 39 s on 16 vCPUs (AMD EPYC).", "HSE06 single point, 4 runs (cell with vacuum): from 46 s (24 atoms, 15 k-points) to 2.6 min (48 atoms, 10 k-points) on 16 vCPUs, summing to 6.9 min.", "Together these used 17 vCPU-hours.", "These runs were for 6 cuts of its faces together."]}}